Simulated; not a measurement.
{"formula": "Nb2O5", "space_group": "C2/m", "property": "point defect", "of": {"defect": "interstitial H"}, "method": {"name": "r²SCAN supercell at one k-point, searched from several starting structures in PBEsol, corrected for its size, and set against HSE06's band edges, with the energies of the states that are stable or nearly so from a larger supercell of 140 atoms", "program": "VASP 6.6.1, with our DFT code for the band edges and the permittivity, and pydefect 0.10.1 for the correction", "known_error": "Hydrogen's levels were 0.07 eV from measured ones on average in eight semiconductors, though in wide gaps it came out deep where a shallow state is also seen; formation energies were 0.5 eV off for Schottky and Frenkel pairs, nearly all in halides, and a like calculation of neutral oxygen vacancies was 0.8 eV off; those tests had no larger supercell."}, "notes": ["Charges from +1 to −1 were calculated, in a supercell of 63 atoms whose images lie 9.5 Å apart. There, at one mean-value k-point, away from Γ, VASP relaxed 15 defect structures with PBEsol, and then, with r²SCAN, the best at each charge that the defect held. A relaxation stops, often at its first step in the second functional, once it is predicted to gain under 4 meV more in the first or 8 meV in the second, and that gain is counted. One that runs out of steps may have up to 50 meV left. The size correction (after Kumagai and Oba) uses a static permittivity of 12 to 27 by axis.", "Only its likeliest places were calculated, so a lower one may have been missed. Only the nearest neighbours are listed, so longer bonds may be left out. In such a compound of Nb, HSE06's gap may be too wide as well as too narrow, and the levels' depths err with it. The edges' error also passes into the formation energies of charged states, and of those with a shallow or localised carrier.", "The remaining notes are on the crystal's structure and ground state.", "The gap in r²SCAN is typically 20 to 30% too narrow, by our tests."], "caution": "Some of these results are doubtful; see the notes after them.", "structure": {"cell": {"a": 12.895, "b": 3.824, "c": 3.983, "beta": 90.7}, "sites": [["Nb", "4i", 0.1463, 0, 0.0664], ["O", "2a", 0, 0, 0], ["O", "4i", 0.1487, 0, 0.512], ["O", "4i", 0.3152, 0, 0.996]], "relaxed_in": "r²SCAN", "starting_structure": "a calculated one from the Materials Project"}, "values": {"host_band_gap_eV": 3.72, "stable_charges": [1, -1], "further_charges_may_be_stable": true, "transition_levels": [{"charges": "+1/-1", "above_valence_band_eV": 3.54, "below_conduction_band_eV": 0.19}], "formation_energy_with_fermi_level_at_valence_band_top_eV": {"+1": -2.5, "-1": 4.58}, "formation_energy_with_fermi_level_in_mid_gap_eV": -0.64, "growth_for_these_energies": {"favours_the_defect": "most", "chemical_potentials_from_elements_at_0_K_eV": {"H": -0.71}, "in_equilibrium_with": ["H₂ gas at 1000 K and 1 bar"]}}, "ground_state": {"method": "r²SCAN", "program": "our DFT code", "energy_above_hull_meV_per_atom": 8, "magnetic_order": "none"}, "notes_on_the_results": {"notes": ["Aligned by the mean electrostatic potential, HSE06's valence-band top lies 0.70 eV below r²SCAN's, and its conduction-band bottom 0.34 eV above r²SCAN's, whose gap is 2.69 eV with the supercell's settings. Unless it is said below, a deep level stays put while those edges move, so its depth changes by that edge's shift.", "With r²SCAN, VASP also relaxed the states that are stable or nearly so in a larger supercell, of 140 atoms whose images lie 12.9 Å apart, and corrected them likewise. That changed their energies by +0.09 eV at +1, +0.08 eV at 0, −0.01 eV at 0 with the electron trapped and +0.18 eV at −1. The results include those changes, while the structures, the relaxation that follows a capture and any other state's energy are the first cell's. Counting from the valence-band top, the first cell alone gave (+1/−1) at 3.49 eV.", "The level (+1/−1) takes more than one electron at once, but there the charge 0 lies 0.02 eV higher with its electron self-trapped (and its self-interaction taken out), so near that a negative U isn't shown.", "At a charge of +1, it has 1 O at 1.01 Å. At a charge of −1, it has 2 Nb at 1.97 Å and 1 O at 2.21 Å, and one O atom has moved 1.1 Å away from it.", "The following capture's numbers are only for information, and aren't settled, since one of its two states is never stable. At a charge of 0 the defect can capture a hole from the valence-band top, which frees 3.56 eV. The atoms then move, by 0.9 amu^½ Å in mass-weighted distance, and give 0.47 eV to phonons, so the emission peaks at 3.09 eV. Of that relaxation, 0.27 eV is the correction for the cell's size, mostly for the ions' polarisation beyond it. The motion and its forces are only those within the cell. By the forces that set off that motion, the phonons' mean energy is 103 meV, and so the Huang–Rhys factor is 4.5. That makes the band 0.52 eV wide at half its height in the cold, and 0.53 eV at 300 K. The two states' parabolas cross 5.1 eV up, which is the classical barrier to capture without light. Any error in HSE06's gap passes into these energies. This capture is at the level (+1/0), 3.56 eV above the valence-band top and 0.16 eV below the conduction-band bottom. That isn't among the levels above, since the state at a charge of 0 misses being stable by 0.02 eV where it comes nearest. In that state the electron traps itself. 34% of its orbital is on one Nb, with 36% in all on two more Nb nearby. The first Nb's 6 bonds to O, of 1.79 to 2.19 Å, change by between −0.02 and +0.06 Å.", "With the Fermi level at the valence-band top, the formation energy is 1.06 eV at a charge of 0. By these runs that charge is never stable.", "H₂ is taken as no richer than at 1000 K and 1 bar, and all else is at 0 K. Steam and hydrogen's other gaseous compounds are counted only as solids at 0 K, so in a crystal that hydrogen reduces easily the true formation energy is higher. With the Fermi level less than 2.50 eV above the valence-band top its energy is below zero, so it would form until it had pushed the Fermi level back.", "The remaining notes are on the crystal's structure and ground state.", "The crystal lies 8 meV per atom above another structure of this formula, a measured one (COD 1528678) in space group C2/c."]}, "run_times": {"this_property": ["Our DFT code, r²SCAN single point (7 atoms, 100 k-points): 2 s on 4 vCPUs (AMD EPYC 9R45).", "Our DFT code, HSE06 single point with band energies (7 atoms, 100 k-points, bands at 3 k-points): 19 s on 16 vCPUs (AMD EPYC).", "Our DFT code, r²SCAN single point with band energies (7 atoms, 192 k-points, bands at 4 k-points): 5 s on 4 vCPUs (Intel Xeon Platinum 8488C).", "Our DFT code, r²SCAN DFPT Γ-point phonons, permittivity and Born charges with their ground state (7 atoms, 100 k-points, further k-points of its own for the field's response): 43 s on 4 vCPUs (Intel Xeon 6975P-C).", "pydefect, finite-size charge corrections, 25 runs: 2 to 3 s each on 4 vCPUs (AMD EPYC), summing to 55 s.", "Its runs, timed or not, include those on the perfect crystal, and any on an element, but not those behind its hull of competing phases."]}}